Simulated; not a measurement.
{"fragment": "Hf(NH2)I3", "formula": "HfH2NI3", "face": "HfN(100)", "about": "Part of a network of reactions for the thermal atomic layer deposition of HfN on itself. The slab was cut from the crystal at rev-vdW-DF2's lattice (a = 4.529 Å), and is 6.9 Å thick, with its lowest 50% of atoms held and Hf and N outermost. In rev-vdW-DF2 it had the lowest surface energy of 6 endings with the film's own formula, of 6 low-index faces that aren't polar, each in its smallest cell. In rev-vdW-DF2's tests of this slab with Cl, CO and an adatom, a finer k-mesh than the energies' moved an energy of adsorption by up to 0.02 eV (1.1%), a wider cell (where the site was the same) by 0.01 eV (0.6%), and more held layers by 0.07 eV (3.0%), where the percentages are of those energies' mean size. Its low work function can bring the program's warning of density in the vacuum, but 7.5 Å more vacuum moved the energies of NH₃, NH₂ and Br by at most 0.001 eV (0.1% of their binding). Vibrations are taken on a rigid slab, so by the reduced mass the stretch of a bond to one of its N, other than H's, can be a quarter or more too low.", "method": "Plane-wave PAW DFT. rev-vdW-DF2 made the structures and vibrations, from starts that learned potentials proposed, and r²SCAN+rVV10, optB88-vdW and RPBE are single points on those structures. optB88-vdW is close kin to rev-vdW-DF2, so their agreement shows little, and RPBE has no dispersion, so it binds large fragments too weakly. A star marks what is adsorbed. Each fragment is alone in its cell on a clean face, where a film that grows is crowded and rough. Energies are electronic, with no zero-point energy unless they say so. The slab is Hf40N40, with its lowest 40 atoms held, in a cell of 1.03 nm² by 22.5 Å, with a dipole correction. Its k-mesh is 2×2 shifted for structures and 3×3 for energies, which are extrapolated from a Gaussian smearing of 0.2 eV. Each energy had a search for lower electronic states. rev-vdW-DF2's also tested for a magnet, and the other methods have spin only where it found one. Free molecules and solids were relaxed in rev-vdW-DF2 too, in cells and meshes of their own, and each method has one cutoff for them and the slab. Atoms count as bonded within 1.22 times the sum of their covalent radii plus 0.1 Å, and hollows of different stacking aren't told apart. Wavenumbers are with the slab held still, so by the reduced mass the stretch of a bond to one of its atoms is too low, by up to about half where that atom is much the lighter.", "search": "The learned potential PET-MAD relaxed 112 starts, which were made by docking it at random sites. It then tried 96 changes to the lowest. Another learned potential relaxed 144 more starts. DFT relaxed 2 of the proposed structures.", "known_errors": ["Against 9 binding energies of H, O and small molecules on Ru, Rh and Ir, derived from measurements, the mean absolute error was 0.33 eV (29% of the mean size) in rev-vdW-DF2, 0.49 (43%) in r²SCAN+rVV10, 0.33 (29%) in optB88-vdW and 0.29 (25%) in RPBE. In rev-vdW-DF2, all of them were too strong. RPBE's error is mostly that of NH₃ and two alkanes, which it binds too weakly or not at all. In rev-vdW-DF2, 7 differences between them of over 0.2 eV (0.61 on average) were 25% off, and 100% had the right sign. So rev-vdW-DF2 missed our pass mark (0.2 eV and 25%, with differences under 50% off and 85% right in sign). Trends between faces are barely tested. No measured case had a halogen, a precursor or a large ligand, or was on Mo or a compound.", "In all 26 whole reactions that were checked against tabulated enthalpies (of metal halides, carbonyls and RuO₄), all four methods put the way from the gaseous precursor to the film too far uphill, by a mean 1.6 to 1.9 eV a molecule (47% to 57% of the mean size). Their spread doesn't show this error, and how it's shared among the steps is unknown.", "A random 75 early fragments were searched again, about three times as hard and from another seed. In rev-vdW-DF2 that found a state over 0.1 eV lower (3% of a mean formation energy) in 6 of them, by at most 0.8 eV. The larger ones among them had had about 50 to 65 starts on PET-MAD, where later ones have 112."], "first_starts_that_became_something_else_on_PET-MAD": {"Hf(NH2)I2* + I*": 3}, "formation_energy_eV": {"reaction": "Hf(solid) + 3 HI(g) + NH3(g) → Hf(NH2)I3* + 2 H2(g)", "rev-vdW-DF2": -9.13, "r²SCAN+rVV10": -10.09, "optB88-vdW": -9.54, "RPBE": -7.08, "range": "3.01 eV, 34% of their mean size (0.96 eV without RPBE)", "signs": "agree"}, "in_rev-vdW-DF2": {"bonded": "Hf to 4 Hf and 1 N; I to 1 Hf (×3); N to 1 Hf", "bonds_to_the_slab_Å": {"Hf1–N(s)": [2.13], "Hf1–Hf(s)": [3.14, 3.18, 3.19, 3.19], "I2–Hf(s)": [3.0], "I3–Hf(s)": [3.0], "I4–Hf(s)": [2.98], "N5–Hf(s)": [2.27]}, "own_bonds_Å": {"Hf1–I2": 2.87, "Hf1–I3": 2.87, "Hf1–I4": 2.91, "Hf1–N5": 2.19, "N5–H6": 1.03, "N5–H7": 1.03}, "bader_charge_e": -0.81, "bader_charges_e": {"Hf1": 1.67, "I2": -0.61, "I3": -0.61, "I4": -0.63, "N5": -1.33, "H6": 0.35, "H7": 0.35}, "work_function_eV": {"clean": 2.87, "with_it": 3.48}, "d_band_centre_of_the_bonded_atoms_when_clean_eV": 1.44, "largest_move_of_a_slab_atom_Å": 0.16, "wavenumbers_cm-1": "30 40 42 63 71 82 85 89 116 132 155 169 187 351 465 533 660 669 1485 3332 3407", "poses_and_their_eV_above_it_on_the_structures_mesh": [["Hf to 4 Hf and 1 N; I to 1 Hf (×3); N to 1 Hf", 0.0], ["Hf to 2 Hf; I to 1 Hf (×3); N to 1 Hf", 1.55]], "structure_Å": "Hf1 0.00 0.00 2.17; I2 -1.34 -2.42 2.93; I3 1.11 2.53 2.93; I4 2.52 -1.25 2.93; N5 -1.96 0.97 2.28; H6 -1.98 1.90 2.71; H7 -2.72 0.43 2.71; Hf(s) -1.02 -2.07 -0.03; Hf(s) 1.05 2.06 -0.03; Hf(s) -2.05 1.02 0.01; Hf(s) 2.06 -1.04 -0.01; N(s) 0.00 0.00 0.04"}, "run_times": ["a search for a fragment's poses with the learned potential PET-MAD (87 atoms): 671 s on 16 vCPUs (Intel Xeon).", "relaxations with a learned potential, and not DFT (87 atoms): 28 s on one shared H100.", "rev-vdW-DF2 relaxation of a slab, 3 runs (80 to 87 atoms): 41 to 691 s each on 16 vCPUs (AMD EPYC, Intel Xeon).", "rev-vdW-DF2 single point on a slab, with a search for lower electronic states, 3 runs (80 to 87 atoms): 29 to 874 s each on 16 vCPUs (AMD EPYC, Intel Xeon).", "r²SCAN+rVV10 single point on a slab, with a search for lower electronic states, 2 runs (80 to 87 atoms): 205 to 399 s each on 16 vCPUs (Intel Xeon).", "optB88-vdW single point on a slab, with a search for lower electronic states, 2 runs (80 to 87 atoms): 90 to 164 s each on 16 vCPUs (AMD EPYC, Intel Xeon).", "RPBE single point on a slab, with a search for lower electronic states, 2 runs (80 to 87 atoms): 51 to 253 s each on 16 vCPUs (AMD EPYC, Intel Xeon).", "rev-vdW-DF2 force constants of an adsorbate by finite differences in the DFT code, 2 runs (87 atoms): 476 to 680 s each on 16 vCPUs (AMD EPYC, Intel Xeon)."]}